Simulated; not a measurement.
{"material": "amorphous SiO₂/largely crystalline HfO₂ with an oxide layer of 50% La and 50% Nb, at 10.9×10¹⁴ cations/cm²", "family": "thinner and thicker dipole layers between amorphous silica and largely crystalline hafnia", "design": {"dopant": "La", "codopant": "Nb", "share": 50, "cations": 12}, "added_cations_1e14_per_cm2": {"La": 5.44, "Nb": 5.44}, "method": "Learned potentials made this structure. NEP89 quenched the two films, and PET-MAD relaxed them, and then, with every mass set to 25 u, melted the middle of the stack at 5000 K, held it at 3200 K for 4.5 ps, cooled it to 1400 K in 9 ps and then to 100 K, and relaxed it. r²SCAN at 500 eV (PAW, Γ point, dipole correction) then relaxed it for up to 12 steps, towards 0.12 eV/Å. Atoms tagged 0 stayed where the potentials put them, and those tagged 2 moved as one body. The undoped stacks' and crystalline oxides' values were calculated beforehand in the DFT code, with the same PAW files. A threshold shift is the vacuum step of a blank, which is the same stack with a layer of HfO₂, less this stack's. The blank's layer has as many cations as this one. What HSE06 adds to the blank is taken from a blank with eight. No cell was tested for whether bonds still join the silica to the hafnia.", "check_against_measurements": "At this dose the method failed its check. With La, Al and Y, mean shifts from the blank were 0.37 V off, where predicting no shift gives 0.29, though the three came out in the measured order. From the stack with no layer, which wasn't the check's zero, they were 0.20 V off. The measured values were interpolated or scaled from other doses, and the other elements and quantities are unchecked at this one. Measured with La alone, in other stacks: −55 mV for each 10¹⁴/cm² (Suarez-Segovia et al., IEEE Electron Device Letters), and −0.35 V from a cap of unknown dose (Sato et al., VLSI Symposium 2008). No measured shift was compared for Nb.", "limits": "There is no silicon channel, gate metal or fixed charge, and the layer was put at the interface by hand. The potentials have no explicit long-range electrostatics. PET-MAD's energies favour large dipoles more than r²SCAN's do, so it probably exaggerates differences between layers. The slab's free faces can set its gap. The melt's height is fixed by an assumed volume for each oxide, which the added thickness mostly repeats.", "note": "This is one small glass. Its step scatters from glass to glass by 0.6 to 1.2 V, depending on the layer, so only the mean of many is a prediction. A state's shares are as the DFT code divides it among the atoms, and another division would give other shares.", "zero_of_the_shifts": "The blank only adds HfO₂ to HfO₂, which should shift nothing, yet its vacuum step lies 0.41 ± 0.05 V from that of the stack with no layer, for an unknown cause. So the zero of these shifts is unsure by about that much, and those from the blank were mostly more negative than the measured ones.", "threshold_shift_of_all_cells_V": {"mean": -0.447, "standard_error": 0.075, "cells": 128, "mean_from_the_stack_with_no_layer": -0.037}, "r2SCAN": {"vacuum_step_hafnia_less_silica_eV": -0.318, "slab_gap_eV": 3.218, "highest_filled_state_shares": {"O": 0.94, "Si": 0.0, "Hf": 0.05, "La": 0.01, "Nb": 0.0}, "lowest_empty_state_shares": {"O": 0.31, "Si": 0.03, "Hf": 0.0, "La": 0.01, "Nb": 0.65}, "threshold_shift_V": -1.613, "largest_force_left_eV_per_angstrom": 0.111, "dopants": {"La": {"effective_coordination_number": 5.32, "oxygen_bond_angstrom": 2.411, "share_of_its_oxygens_on_Si": 0.1, "share_of_its_oxygens_on_Hf": 0.57}, "Nb": {"effective_coordination_number": 4.4, "oxygen_bond_angstrom": 1.905, "share_of_its_oxygens_on_Si": 0.3, "share_of_its_oxygens_on_Hf": 0.33}}, "Si_O_Si_bridges": 43, "oxygens_on_one_Si": 10, "O_O_bonds": 0}, "structure_from_the_learned_potentials": {"cell_angstrom": [10.5, 10.5, 31.0], "elements": "O O O Si O Si O Si O O O Si Si O Si O Si O O Si O O O Si Si O O O Si Si O Si O Si O Si O Si O Si O O Si O Si O O O O Si O O O O O O O O O O Si O Si O Si O O O O O Si O O O O O Hf O Hf Hf Hf Hf O O O O Hf O O Hf O O Hf O O Hf O O Hf O O O Hf O O O O Hf O Hf Hf O O O Hf O Hf O Hf O Hf O O Hf O O O O O O O O O O Hf Hf O Hf O Hf O O Hf O O La O Nb O O La O O Nb O O La O O O O Nb La O O La O O Nb O O O O Nb O O La O Nb O", "tags": "000101100101110000010110110111000110101010011011010010101100001101010001111121112211212122222212221121112121221222111212111222212112112122122112111111111111111111111111111111111111", "positions_angstrom": [[5.747, 2.725, 7.546], [1.735, 3.892, 5.577], [0.318, 4.396, 7.724], [6.448, 2.878, 8.996], [6.294, 5.914, 7.406], [5.186, 3.566, 11.714], [1.757, 3.856, 10.018], [0.259, 4.372, 6.097], [9.318, 0.576, 5.316], [5.44, 10.493, 12.807], [5.131, 6.697, 5.31], [0.331, 8.805, 11.837], [0.736, 4.884, 9.23], [1.962, 5.062, 12.359], [8.843, 1.992, 5.976], [10.344, 5.91, 5.693], [7.461, 5.685, 8.508], [9.013, 8.357, 5.956], [1.593, 8.544, 7.68], [6.727, 8.148, 10.388], [6.5, 4.325, 5.355], [5.41, 8.865, 9.835], [9.37, 8.425, 12.522], [5.953, 2.95, 5.957], [1.503, 7.929, 9.196], [7.8, 5.254, 11.568], [3.918, 0.04, 8.543], [9.976, 5.044, 10.246], [9.354, 4.837, 11.75], [4.133, 8.94, 8.883], [9.634, 3.344, 5.486], [9.035, 6.769, 6.158], [1.346, 0.962, 8.348], [2.147, 3.659, 11.606], [9.974, 1.298, 14.322], [6.416, 5.857, 5.777], [0.359, 8.445, 10.228], [2.049, 9.017, 6.197], [7.045, 1.441, 9.506], [10.226, 0.905, 8.379], [7.136, 6.795, 9.633], [4.352, 7.884, 7.649], [3.193, 3.701, 6.306], [1.447, 6.329, 9.059], [6.699, 6.022, 12.446], [0.735, 9.336, 5.34], [2.921, 8.419, 9.842], [5.379, 5.087, 12.3], [9.304, 1.963, 7.545], [8.055, 0.468, 10.32], [8.743, 6.346, 7.73], [9.842, 10.011, 7.652], [3.65, 3.148, 11.893], [4.4, 3.028, 5.392], [7.16, 1.106, 14.441], [3.531, 5.275, 6.786], [5.444, 3.428, 10.125], [1.303, 2.469, 12.309], [7.236, 1.981, 5.641], [2.794, 10.474, 6.305], [9.833, 9.723, 6.052], [7.792, 6.409, 5.202], [6.651, 1.035, 12.93], [7.806, 9.369, 10.245], [3.943, 6.858, 6.413], [9.576, 0.884, 9.88], [7.516, 4.09, 8.825], [9.328, 3.262, 12.126], [2.828, 7.73, 5.599], [3.059, 2.506, 7.428], [2.815, 0.906, 7.657], [9.97, 5.792, 12.908], [2.695, 0.248, 21.678], [1.663, 9.674, 17.863], [6.687, 2.547, 18.938], [9.531, 5.617, 21.472], [0.477, 5.675, 25.367], [4.013, 2.088, 19.767], [3.51, 8.926, 17.27], [0.234, 0.817, 21.803], [2.228, 8.339, 24.263], [7.475, 5.675, 25.367], [4.112, 9.722, 19.107], [6.207, 5.403, 18.413], [7.477, 6.928, 23.784], [1.068, 4.186, 19.074], [9.226, 8.338, 24.266], [1.686, 5.668, 21.528], [7.474, 4.204, 23.98], [5.723, 3.088, 24.269], [0.475, 9.454, 23.98], [9.224, 4.527, 25.795], [7.477, 0.423, 25.373], [7.474, 1.677, 23.792], [3.562, 4.543, 17.27], [0.476, 0.422, 25.374], [5.73, 9.776, 25.795], [2.226, 4.525, 25.797], [2.92, 3.13, 18.427], [9.777, 0.551, 18.533], [7.478, 9.456, 23.976], [3.117, 6.86, 14.292], [7.296, 9.528, 21.108], [9.062, 8.136, 22.176], [5.721, 1.72, 25.746], [2.611, 7.149, 17.576], [2.224, 6.968, 25.735], [0.428, 4.077, 21.084], [5.726, 6.97, 25.737], [3.974, 5.675, 25.365], [3.834, 1.923, 21.7], [3.972, 4.202, 23.977], [9.224, 9.774, 25.798], [9.227, 1.718, 25.746], [0.49, 7.379, 21.503], [8.94, 2.674, 17.143], [4.226, 6.046, 18.379], [2.223, 1.715, 25.748], [5.471, 0.825, 18.798], [5.723, 4.53, 25.791], [3.95, 9.214, 21.131], [5.905, 5.597, 21.718], [9.166, 3.577, 19.653], [2.224, 3.085, 24.272], [0.475, 6.927, 23.782], [3.976, 6.928, 23.782], [2.228, 9.773, 25.793], [8.742, 0.415, 21.544], [9.228, 6.968, 25.739], [9.601, 2.878, 22.192], [2.349, 8.155, 22.109], [0.476, 1.675, 23.79], [7.09, 9.989, 19.222], [1.289, 4.994, 15.268], [9.224, 3.087, 24.271], [3.882, 5.838, 21.559], [3.973, 1.676, 23.79], [5.728, 8.339, 24.263], [5.517, 2.949, 22.206], [3.978, 0.422, 25.373], [3.98, 9.455, 23.979], [5.716, 8.52, 22.106], [7.7, 6.438, 21.768], [0.476, 4.202, 23.98], [7.325, 6.3, 13.911], [8.466, 0.381, 16.268], [6.36, 7.563, 11.892], [8.91, 7.46, 14.089], [6.416, 3.514, 16.271], [5.535, 0.372, 21.081], [3.828, 8.779, 13.34], [10.498, 7.192, 15.026], [0.365, 7.39, 19.464], [10.272, 2.431, 18.487], [0.409, 10.411, 12.01], [6.242, 0.411, 16.92], [7.513, 2.512, 21.191], [3.741, 9.69, 15.415], [4.023, 1.646, 17.414], [6.095, 2.546, 12.566], [5.12, 7.703, 17.435], [0.181, 9.29, 18.809], [4.962, 1.602, 15.464], [0.397, 9.544, 20.772], [2.201, 3.074, 22.134], [0.509, 5.96, 17.354], [1.311, 2.315, 17.449], [0.673, 1.959, 20.3], [1.474, 6.126, 13.898], [8.617, 5.491, 17.341], [1.52, 8.095, 12.658], [4.042, 7.272, 20.228], [7.509, 7.629, 20.22], [10.169, 1.582, 12.61], [8.015, 0.819, 11.936], [3.713, 4.719, 19.916], [7.367, 7.545, 17.888], [9.482, 8.621, 17.543], [7.359, 3.978, 17.701], [8.095, 8.627, 15.202]]}, "structure_after_r2SCAN": {"cell_angstrom": [10.5, 10.5, 31.0], "elements": "O O O Si O Si O Si O O O Si Si O Si O Si O O Si O O O Si Si O O O Si Si O Si O Si O Si O Si O Si O O Si O Si O O O O Si O O O O O O O O O O Si O Si O Si O O O O O Si O O O O O Hf O Hf Hf Hf Hf O O O O Hf O O Hf O O Hf O O Hf O O Hf O O O Hf O O O O Hf O Hf Hf O O O Hf O Hf O Hf O Hf O O Hf O O O O O O O O O O Hf Hf O Hf O Hf O O Hf O O La O Nb O O La O O Nb O O La O O O O Nb La O O La O O Nb O O O O Nb O O La O Nb O", "tags": "000101100101110000010110110111000110101010011011010010101100001101010001111121112211212122222212221121112121221222111212111222212112112122122112111111111111111111111111111111111111", "positions_angstrom": [[5.747, 2.725, 7.546], [1.735, 3.892, 5.577], [0.318, 4.396, 7.724], [6.437, 2.895, 8.992], [6.294, 5.914, 7.406], [5.17, 3.611, 11.647], [1.714, 3.791, 9.986], [0.259, 4.372, 6.097], [9.318, 0.576, 5.316], [5.475, 10.533, 12.48], [5.131, 6.697, 5.31], [0.258, 8.826, 11.743], [0.737, 4.877, 9.231], [1.938, 5.077, 12.234], [8.843, 1.992, 5.976], [10.344, 5.91, 5.693], [7.461, 5.685, 8.508], [9.013, 8.357, 5.956], [1.593, 8.544, 7.68], [6.734, 8.165, 10.372], [6.5, 4.325, 5.355], [5.396, 8.853, 9.832], [9.307, 8.435, 12.416], [5.953, 2.95, 5.957], [1.496, 7.913, 9.186], [7.779, 5.246, 11.521], [3.918, 0.04, 8.543], [9.962, 5.082, 10.207], [9.342, 4.857, 11.713], [4.127, 8.939, 8.882], [9.634, 3.344, 5.486], [9.035, 6.769, 6.158], [1.346, 0.962, 8.348], [2.135, 3.64, 11.575], [9.942, 1.307, 14.283], [6.416, 5.857, 5.777], [0.305, 8.453, 10.134], [2.049, 9.017, 6.197], [7.023, 1.457, 9.491], [10.226, 0.905, 8.379], [7.139, 6.821, 9.603], [4.352, 7.884, 7.649], [3.193, 3.701, 6.306], [1.485, 6.31, 9.057], [6.695, 6.025, 12.419], [0.735, 9.336, 5.34], [2.909, 8.424, 9.837], [5.355, 5.121, 12.245], [9.304, 1.963, 7.545], [8.049, 0.485, 10.283], [8.743, 6.346, 7.73], [9.842, 10.011, 7.652], [3.651, 3.154, 11.845], [4.4, 3.028, 5.392], [7.079, 1.127, 14.306], [3.531, 5.275, 6.786], [5.392, 3.485, 10.052], [1.342, 2.451, 12.338], [7.236, 1.981, 5.641], [2.794, 10.474, 6.305], [9.833, 9.723, 6.052], [7.792, 6.409, 5.202], [6.645, 1.07, 12.787], [7.795, 9.394, 10.182], [3.943, 6.858, 6.413], [9.569, 0.904, 9.856], [7.516, 4.09, 8.825], [9.356, 3.279, 12.064], [2.828, 7.73, 5.599], [3.059, 2.506, 7.428], [2.815, 0.906, 7.657], [9.953, 5.824, 12.854], [2.738, 0.522, 21.356], [1.718, 9.908, 17.539], [6.744, 2.755, 18.552], [9.555, 5.912, 21.148], [0.516, 5.968, 25.036], [4.072, 2.394, 19.46], [3.579, 9.18, 16.988], [0.284, 1.105, 21.48], [2.267, 8.632, 23.931], [7.515, 5.969, 25.036], [4.128, 9.972, 18.832], [6.257, 5.598, 18.071], [7.517, 7.221, 23.452], [1.107, 4.464, 18.758], [9.266, 8.632, 23.934], [1.712, 5.949, 21.205], [7.514, 4.497, 23.648], [5.763, 3.381, 23.938], [0.515, 9.747, 23.648], [9.264, 4.821, 25.463], [7.517, 0.716, 25.042], [7.514, 1.97, 23.46], [3.635, 4.789, 16.963], [0.516, 0.716, 25.042], [5.77, 10.069, 25.463], [2.266, 4.819, 25.466], [2.951, 3.418, 18.126], [9.848, 0.814, 18.242], [7.518, 9.75, 23.645], [3.17, 6.949, 14.072], [7.368, 9.811, 20.766], [9.086, 8.445, 21.838], [5.76, 2.013, 25.414], [2.676, 7.409, 17.293], [2.264, 7.261, 25.404], [0.454, 4.371, 20.763], [5.765, 7.264, 25.406], [4.014, 5.968, 25.034], [3.872, 2.192, 21.382], [4.012, 4.495, 23.646], [9.264, 10.068, 25.466], [9.267, 2.011, 25.414], [0.526, 7.666, 21.198], [8.955, 2.861, 16.818], [4.278, 6.295, 18.074], [2.263, 2.009, 25.417], [5.459, 1.075, 18.526], [5.763, 4.823, 25.46], [3.996, 9.471, 20.84], [5.947, 5.883, 21.388], [9.202, 3.882, 19.281], [2.263, 3.378, 23.941], [0.515, 7.22, 23.451], [4.016, 7.221, 23.45], [2.268, 10.066, 25.461], [8.801, 0.706, 21.212], [9.268, 7.262, 25.408], [9.638, 3.174, 21.858], [2.389, 8.426, 21.788], [0.515, 1.968, 23.459], [7.195, 10.339, 18.891], [1.341, 5.123, 15.132], [9.264, 3.381, 23.94], [3.908, 6.099, 21.249], [4.012, 1.97, 23.459], [5.768, 8.632, 23.932], [5.556, 3.234, 21.876], [4.018, 0.716, 25.041], [4.02, 9.748, 23.647], [5.788, 8.799, 21.785], [7.723, 6.736, 21.443], [0.516, 4.496, 23.649], [7.332, 6.278, 13.871], [8.338, 0.52, 16.231], [6.379, 7.573, 11.865], [8.9, 7.485, 14.013], [6.431, 3.686, 15.905], [5.576, 0.642, 20.75], [3.79, 8.909, 13.104], [10.562, 7.35, 14.853], [0.42, 7.662, 19.165], [10.319, 2.705, 18.156], [0.364, 10.427, 11.926], [6.05, 0.469, 16.66], [7.538, 2.794, 20.851], [3.717, 9.907, 15.09], [3.98, 1.889, 17.135], [6.122, 2.601, 12.45], [5.171, 7.939, 17.128], [0.24, 9.567, 18.506], [4.875, 1.787, 15.189], [0.452, 9.822, 20.458], [2.24, 3.355, 21.798], [0.552, 6.238, 17.144], [1.341, 2.62, 17.111], [0.704, 2.248, 19.968], [1.508, 6.219, 13.743], [8.641, 5.707, 16.899], [1.476, 8.107, 12.496], [4.094, 7.536, 19.933], [7.548, 7.919, 19.879], [10.168, 1.599, 12.586], [8.056, 0.859, 11.884], [3.742, 4.988, 19.607], [7.404, 7.705, 17.561], [9.507, 8.877, 17.285], [7.396, 4.186, 17.306], [8.046, 8.652, 15.081]]}, "run_times": ["melt and quench of 2 cells with the learned potential PET-MAD, 64 runs (180 atoms): 2,250 to 5,180 s each on 4 vCPUs (AMD EPYC, Intel Xeon).", "r²SCAN relaxation, 128 runs (180 atoms): 137 to 967 s each on 16 vCPUs (AMD EPYC, Intel Xeon).", "HSE06 single point, 4 runs (180 atoms): 591 to 1,078 s each on 16 vCPUs (AMD EPYC, Intel Xeon)."]}